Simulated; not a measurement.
{"formula": "MgMn2(PO4)2", "space_group": "P-1", "property": "Bader charges", "method": {"name": "r²SCAN+U (U = 1.7 eV on Mn), with Bader's analysis of the density", "program": "our DFT code", "known_error": "In our tests on over 100 crystals, our DFT code's and VASP's mean charges of an element differed by 0.01 e in the median, and by about 0.3 e at most, in perchlorates, where our DFT code's match a calculation with all the electrons."}, "notes": ["A Bader charge is not an oxidation state: in a salt it's usually smaller, and in an alloy it also counts how the atoms share the space.", "Our own script averages the atoms' charges, and gives any maximum of the density on a bond between two like atoms of a non-metal or metalloid to those atoms.", "The remaining notes are on the crystal's structure and ground state.", "In our tests on oxides of divalent Mn or Ni, the gap in r²SCAN with a U was mostly too narrow, by up to 1.8 eV.", "r²SCAN+U can choose the wrong magnetic order, or give one to a crystal that really has none."], "caution": "The crystal's structure or ground state is in some doubt; see the notes after the results.", "values": {"mean_charges_e": {"Mg": 1.78, "Mn": 1.6, "P": 3.87, "O": -1.59}, "mean_basin_volumes_Å3": {"Mg": 4.9, "Mn": 11.5, "P": 2.8, "O": 15.3}}, "structure": {"cell": {"a": 4.767, "b": 5.532, "c": 6.329, "alpha": 89.61, "beta": 83.91, "gamma": 71.16}, "sites": [["Mg", "1a", 0, 0, 0], ["Mn", "2i", 0.2734, 0.408, 0.2976], ["P", "2i", 0.3763, 0.2118, 0.7881], ["O", "2i", 0.1938, 0.2685, 0.0097], ["O", "2i", 0.2223, 0.4193, 0.6342], ["O", "2i", 0.3093, 0.7719, 0.1966], ["O", "2i", 0.3638, 0.9474, 0.7254]], "relaxed_in": "r²SCAN+U (U = 1.7 eV on Mn)", "starting_structure": "a calculated one from the Materials Project"}, "ground_state": {"method": "r²SCAN+U", "program": "our DFT code", "energy_above_hull_meV_per_atom": 33, "magnetic_order": "antiferromagnetic"}, "notes_on_the_results": {"notes": ["The remaining notes are on the crystal's structure and ground state.", "Learned potentials relaxed some other structures of this formula and put them higher, and DFT didn't calculate them, so one may still be lower."]}, "run_times": {"this_property": ["Our DFT code, r²SCAN+U single point with Bader charges (26 atoms, 120 k-points, spin-polarised): 42 s on 16 vCPUs (AMD EPYC)."]}}